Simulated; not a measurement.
{"title": "Ge₂H₆(g) → Ge₂H₅* + H*, at an adatom and the nearest rest atom (bare Si and bare Si) on Si(111)-2×2 with adatoms", "sort": "dissociative adsorption", "process": "epitaxy on Si from the vapour, or its doping, pretreatment or contamination", "equation": "Ge₂H₆(g) → Ge₂H₅* + H*", "surface": "Si(111)-2×2 with adatoms: one adatom over a second-layer atom (the T4 site) and one rest atom in each 2×2 unit, as a model of the clean face's larger reconstruction. It is clean. The site is an adatom and the nearest rest atom (Si and Si), which are bare. In the equation, * marks a group on the surface.", "molecules": ["digermane"], "series": [{"series": "dissociative adsorption, as the reaction changes (crystal: Si; face: (111)-2×2 with adatoms; cover of the other sites: none; at an adatom and the nearest rest atom (bare Si and bare Si))", "what_changes": "the reaction", "here": "Ge₂H₆(g) → Ge₂H₅* + H*"}, {"series": "dissociative adsorption, as the face changes (reaction: Ge₂H₆(g) → Ge₂H₅* + H*; crystal: Si; cover of the other sites: none)", "what_changes": "the face", "here": "(111)-2×2 with adatoms, at an adatom and the nearest rest atom (bare Si and bare Si)"}, {"series": "dissociative adsorption, as the crystal changes (reaction: Ge₂H₆(g) → Ge₂H₅* + H*; face: (111)-2×2 with adatoms; cover of the other sites: none; site: an adatom and the nearest rest atom)", "what_changes": "the crystal", "here": "Si, at an adatom and the nearest rest atom (bare Si and bare Si)"}], "method": {"slab": "The slab has 8 atomic layers, and was built at the bulk's r²SCAN+rVV10 lattice constants. Its lowest two layers are held, as is the underside's ending of H. The top's reconstruction and cover were chosen, and weren't tested against others. For this record DFT relaxed all but the 36 held atoms of the slab's 111 (Si₉₉H₁₂), in a periodic cell of 13.31 by 13.31 Å at 60° (1.54 nm²) that is 30 Å high. Any DFT that went into making the slab beforehand, as for its lattice constants, was done in our DFT code, another plane-wave PAW code.", "dft": "Plane-wave PAW DFT in VASP 6.6.1, with a cutoff of 500 eV, a 2×2 mesh of k-points shifted from Γ by 0.5 and 0.5 of a step, Gaussian smearing of 0.02 eV and a dipole correction. Each gas is one molecule in a box, at the same cutoff. The PAW datasets are VASP's Ge_d, H_GW and Si, whose projectors are applied in real space on slabs. Structures were converged on r²SCAN+rVV10's own forces, to 0.03 eV/Å unless a doubt says otherwise, by our optimiser, in which a learned potential only chooses the next point. Each energy is then a single point from a fresh start, with its total moment held at a whole number. Where a closed shell on a slab had orbitals that polarise easily, or a narrow gap, a start with opposed moments was tried too, and a triplet if that won, if the gap was narrow or, in r²SCAN+rVV10, if one atom had filled and empty levels close together. A molecule with a small gap was tried at other total moments. Other methods began from r²SCAN+rVV10's moments, and on a slab kept an open shell's total. The lowest state is given, and that search can miss a lower one. The values in HSE06-D3(BJ), rev-vdW-DF2 and RPBE are such single points on r²SCAN+rVV10's structures, and not those methods' own minima or saddles. RPBE has no dispersion term, so can put a state that dispersion binds, as it does a large adsorbed molecule, far too high. Short launches in RPBE start each run, seed its spins, and print the charges of r²SCAN+rVV10's orbitals, which they then hold still. Their energies and forces, of which VASP can warn, aren't used.", "search": "Paths were searched with the potential PET-MAD (PET-MAD-S 1.6, learned from r²SCAN without spin), with D3(BJ) added. From 4 choices of reacting atoms it relaxed 111 poses with the bonds half made, tried to climb from 18 of them to saddles, and drove the bonds from 10 other starts, and found 14 paths, repeats included. The choices were of these sorts: Ge₂H₅ goes to the Si adatom and H to the Si rest atom; Ge₂H₅ goes to the Si rest atom and H to the Si adatom. 4 of the lowest paths were then tried in DFT. The record gives one that runs downhill from the gas if there is one, and otherwise the lowest, preferring those without side reactions. Each saddle has a negative curvature in DFT, and was followed down on both sides. A lower path, or another reaction altogether, may exist. Any barrier between the gas and the path's start wasn't searched for in DFT.", "zero_point_terms": "They are harmonic, from the vibrations of 19 atoms at and around the reacting bonds, with all the others held. Each is for r²SCAN+rVV10's own states, and needn't suit a method whose value is between others. DFT's are from central differences of 0.03 Å, which soften the turning of an X–H, so that a free H₂'s or HF's reads up to about 200i cm⁻¹. "}, "known_errors": ["This sort of step missed our check against measurements. Against 3 measured activation energies of hydrides' and HCl's sticking on Si(001) and Ge(001), with zero-point terms added and the lowest of our mechanisms for each, r²SCAN+rVV10 was off by 0.33 eV on average (98% of their mean size), and too low in each. On the same structures the error was 0.26 eV (77%) in HSE06-D3(BJ), 0.21 eV (62%) in rev-vdW-DF2, 0.19 eV (57%) in RPBE. An apparent activation energy of sticking is only a rough measure of the saddle's energy from the gas. These checks, and any counts of repeated searches, are from calculations in our DFT code, another code. On our DFT code's structures for 81 cases, VASP's barriers and energies differed from that code's by a mean 0.016 eV in r²SCAN+rVV10 (1.4% of their mean size), by 0.009 eV or less in HSE06-D3(BJ) and RPBE (under 1%), and by 0.031 eV in rev-vdW-DF2 (3%). In the 38 quickest of 64 cases that were repeated whole, r²SCAN+rVV10's values differed by a median 0.013 eV (1%). But three of those searches ended with another path or site, and had values up to fourfold, or 1.5 eV, apart.", "In 94 random steps of this kind, a second search with two to four times the tries found a path more than 0.1 eV lower, or one with no barrier, in 6, where barriers averaged 1.0 eV. Six slower ones hadn't ended, and neither search can find a mechanism that wasn't among its routes.", "In our DFT code, a finer k-mesh moved barriers and reaction energies by under 0.01 eV on average (under 1%), and by 0.17 eV at most.", "Energies are electronic ones, extrapolated to no smearing, with no zero-point, thermal or entropy terms and no spin–orbit coupling. They hold for this slab and coverage, and the slab's size wasn't varied for this case."], "doubts": ["Some of these results are doubtful; see the notes after them."], "reacting_bonds": {"site_and_mechanism": "Ge₂H₅ goes to the Si adatom and H to the Si rest atom", "bonds_to_form": ["Ge113–Si110", "H114–Si3"], "bonds_to_break": ["Ge113–H114"], "bonds_free_to_break_or_stay": ["Si110–Si4"]}, "outcome": "One saddle was found on the path.", "values": [{"quantity": "barrier", "definition": "The energy of the saddle less that of the path's start.", "eV": null}, {"quantity": "saddle's energy from the gas", "definition": "The energy of the saddle less that of the reactants apart. It's negative where the saddle lies below the gas's level.", "eV": null}, {"quantity": "reverse barrier", "definition": "The energy of the saddle less that of the path's end.", "eV": null}, {"quantity": "largest rise", "definition": "Each method's own largest rise from one state to a later one, between the reactants and the products, among the states that it calculated. In r²SCAN+rVV10 it's from the path's start to the saddle.", "eV": null}, {"quantity": "adsorption energy", "definition": "The energy of the path's start less that of the reactants apart. It's negative where the gas binds, before it reacts. Only places near the reacting sites were searched.", "eV": {"r²SCAN+rVV10": -0.39, "HSE06-D3(BJ)": -0.58, "rev-vdW-DF2": -0.41, "RPBE": 0.22}, "agreement": "The slab's 3 methods with dispersion agree on the sign, and span 0.19 eV, or 49% of r²SCAN+rVV10's value. RPBE, without dispersion, has the opposite sign to r²SCAN+rVV10.", "zero_point_term_to_add_eV": {"r²SCAN+rVV10": 0.0}}, {"quantity": "reaction energy", "definition": "The energy of the path's end less that of the reactants apart. It's negative where the step releases energy. The product is the minimum in which this path ends, and may not be the lowest.", "eV": {"r²SCAN+rVV10": -2.17, "HSE06-D3(BJ)": -2.4, "rev-vdW-DF2": -1.96, "RPBE": -1.47}, "agreement": "The slab's 3 methods with dispersion agree on the sign, and span 0.44 eV, or 20% of r²SCAN+rVV10's value. RPBE, without dispersion, has the same sign as r²SCAN+rVV10.", "zero_point_term_to_add_eV": {"r²SCAN+rVV10": 0.05}}, {"quantity": "reaction energy to the lowest product found", "definition": "The same equation's energy, to the lowest product of a separate search over sites and conformers, which a learned potential proposed and DFT relaxed. No path to that product was calculated. This case's series take this value. Its route or site, before it relaxed: Ge₂H₅ goes to the Si rest atom and H to the Si adatom. In it Si3 is bonded to Si17, Si15, Si14 and Ge113; Si110 is bonded to H114, Si4, Si2, Si6 and Si16; Ge113 is bonded to H115, H116, Si3 and Ge112; H114 is bonded to Si110. It's the lower of the two in r²SCAN+rVV10, but in RPBE the product of the plain reaction energy lies lower.", "eV": {"r²SCAN+rVV10": -2.26, "HSE06-D3(BJ)": -2.55, "rev-vdW-DF2": -2.05, "RPBE": -1.39}, "agreement": "The slab's 3 methods with dispersion agree on the sign, and span 0.50 eV, or 22% of r²SCAN+rVV10's value. RPBE, without dispersion, has the same sign as r²SCAN+rVV10."}], "notes": ["No rate is given, since the barrier or the vibrations that were calculated don't support one.", "HSE06-D3(BJ)'s exact exchange is on VASP's coarser grid (PRECFOCK = Fast). "], "states": {"about": "All of these are r²SCAN+rVV10's, unless a key names another method. An atom's number is its place in the cell, and a bonded neighbour is any atom within about 1.3 times the sum of the covalent radii, which at a saddle can be a mere contact. Energies count from the surface before the step, with any arriving gas far away. An imaginary wavenumber is from DFT's curvature along a direction that the optimiser's model gave, so its size is roughly a lower limit. Stiff vibrations are the harmonic ones above 1300 cm⁻¹, of the atoms around the reacting bonds alone. A slab's gap and edges are those of the whole thin slab at its k-points, surface states and underside included, so they aren't the material's own. Those points omit Γ, so they can overstate even the slab's gap, and serve only to compare states. Where a molecule has no bound empty level, its LUMO is a state of its box. The dipole is the whole cell's, and is positive where its positive end is on top. Bader's charges are left out where their basins were doubtful, and on a slab with covalent bonds between like atoms, where their signs can mislead. Hirshfeld's are on another scale, and are usually several times smaller. ", "in_order": [{"state": "the surface before the step", "is": "a minimum", "lengths_Å": {"Si110–Si4": 2.47}, "bonded_neighbours_Å": {"Si3": "Si15 2.35, Si17 2.35, Si14 2.35", "Si4": "Si16 2.39, Si13 2.40, Si18 2.40, Si110 2.47", "Si110": "Si16 2.40, Si2 2.47, Si4 2.47, Si6 2.47"}, "hirshfeld_charges_e": {"Si3": -0.12, "Si4": 0.02, "Si110": 0.06}, "gap_eV": {"r²SCAN+rVV10": 0.79, "HSE06-D3(BJ)": 1.11}, "band_edges_from_the_vacuum_eV": {"r²SCAN+rVV10": {"highest_filled": -5.13, "lowest_empty": -4.33}, "HSE06-D3(BJ)": {"highest_filled": -5.27, "lowest_empty": -4.15}}, "dipole_e_Å": -0.23}, {"state": "the arriving gas", "is": "a molecule of Ge₂H₆", "lengths_Å": {"Ge113–H114": 1.53}, "stiff_vibrations_per_cm": [2128, 2134, 2143, 2146, 2154, 2157], "bonded_neighbours_Å": {"Ge113": "H116 1.53, H115 1.53, H114 1.53, Ge112 2.40", "H114": "Ge113 1.53"}, "hirshfeld_charges_e": {"Ge113": 0.19, "H114": -0.06}, "homo_lumo_gap_eV": {"r²SCAN+rVV10": 6.94, "HSE06-D3(BJ)": 7.16}}, {"state": "the path's start", "is": "a minimum", "energy_eV": -0.39, "lengths_Å": {"Ge113–Si110": 4.29, "H114–Si3": 3.03, "Ge113–H114": 1.53, "Si110–Si4": 2.47}, "stiff_vibrations_per_cm": [2094, 2097, 2110, 2124, 2134, 2141], "bonded_neighbours_Å": {"Si3": "Si15 2.35, Si17 2.35, Si14 2.35", "Si4": "Si16 2.39, Si13 2.40, Si18 2.40, Si110 2.47", "Si110": "Si16 2.40, Si2 2.47, Si4 2.47, Si6 2.47", "Ge113": "H115 1.53, H116 1.53, H114 1.53, Ge112 2.40", "H114": "Ge113 1.53"}, "hirshfeld_charges_e": {"Si3": -0.1, "Si4": 0.02, "Si110": 0.07, "Ge113": 0.17, "H114": -0.07}, "gap_eV": {"r²SCAN+rVV10": 0.75, "HSE06-D3(BJ)": 1.07}, "dipole_e_Å": -0.19}, {"state": "the saddle", "is": "a saddle", "lengths_Å": {"Ge113–Si110": 3.14, "H114–Si3": 1.81, "Ge113–H114": 1.82, "Si110–Si4": 2.6}, "angles_deg": {"H114–Ge113–Si110": 75, "Si4–Si110–Ge113": 163, "Ge113–H114–Si3": 166}, "imaginary_wavenumber_per_cm": 762, "stiff_vibrations_per_cm": [2016, 2029, 2047, 2098, 2114], "bonded_neighbours_Å": {"Si3": "H114 1.81, Si17 2.33, Si14 2.33, Si15 2.37", "Si4": "Si16 2.36, Si13 2.41, Si18 2.41, Si110 2.60", "Ge113": "H116 1.55, H115 1.55, H114 1.82, Ge112 2.42", "H114": "Si3 1.81, Ge113 1.82"}, "hirshfeld_charges_e": {"Si3": 0.0, "Si4": 0.02, "Si110": 0.07, "Ge113": 0.09, "H114": -0.07}, "gap_eV": {"r²SCAN+rVV10": 0.35, "HSE06-D3(BJ)": 0.55}, "dipole_e_Å": -0.36}, {"state": "the path's end", "is": "a minimum", "energy_eV": -2.17, "lengths_Å": {"Ge113–Si110": 2.39, "H114–Si3": 1.49, "Ge113–H114": 4.72, "Si110–Si4": 2.47}, "stiff_vibrations_per_cm": [2098, 2104, 2114, 2123, 2131, 2149], "bonded_neighbours_Å": {"Si3": "H114 1.49, Si15 2.34, Si17 2.34, Si14 2.34", "Si4": "Si16 2.36, Si13 2.41, Si18 2.42, Si110 2.47", "Si110": "Ge113 2.39, Si2 2.46, Si4 2.47, Si6 2.47, Si16 2.68", "Ge113": "H116 1.53, H115 1.53, Si110 2.39, Ge112 2.41", "H114": "Si3 1.49"}, "hirshfeld_charges_e": {"Si3": 0.05, "Si4": 0.0, "Si110": 0.04, "Ge113": 0.12, "H114": -0.07}, "gap_eV": {"r²SCAN+rVV10": 0.71, "HSE06-D3(BJ)": 1.02}, "dipole_e_Å": -0.08}]}, "structures": {"about": "Positions in Å of the reacting groups and the atoms that hold them, with the vacuum along +z. The slab is periodic in its plane, so two bonded atoms may be printed a cell apart. The minima and saddles are r²SCAN+rVV10's.", "the path's start": "Si2 8.93 0.09 17.58; Si3 5.54 1.92 18.15; Si4 12.10 1.92 17.56; Si6 8.93 3.75 17.57; Si13 13.24 -0.13 17.05; Si14 6.59 0.12 17.06; Si15 3.47 1.92 17.04; Si16 9.98 1.92 16.45; Si17 6.58 3.72 17.05; Si18 13.24 3.97 17.05; Si110 9.99 1.92 18.86; Ge112 8.34 -2.36 21.00; Ge113 7.53 -0.20 21.65; H114 6.75 0.45 20.51; H115 6.62 -0.31 22.87; H116 8.71 0.71 22.01; H117 8.68 -3.24 22.20; H118 7.27 -3.09 20.17; H119 9.60 -2.21 20.14", "the saddle": "Si2 8.95 0.09 17.50; Si3 5.66 1.92 17.95; Si4 12.04 1.92 17.62; Si6 8.94 3.74 17.54; Si13 13.23 -0.11 17.08; Si14 6.63 0.04 16.96; Si15 3.45 1.92 17.10; Si16 10.00 1.93 16.43; Si17 6.63 3.80 16.98; Si18 13.23 3.95 17.09; Si110 9.77 1.90 18.90; Ge112 8.18 -1.06 20.92; Ge113 7.50 1.27 20.98; H114 6.61 1.81 19.48; H115 6.13 1.24 21.70; H116 8.40 2.02 21.99; H117 7.87 -1.83 22.21; H118 7.43 -1.77 19.78; H119 9.68 -1.20 20.62", "the path's end": "Si2 9.01 0.17 17.60; Si3 5.54 1.92 17.76; Si4 11.99 1.92 17.63; Si6 9.00 3.67 17.64; Si13 13.19 -0.10 17.08; Si14 6.68 0.02 17.02; Si15 3.33 1.92 17.00; Si16 9.98 1.92 16.38; Si17 6.68 3.82 17.02; Si18 13.20 3.94 17.08; Si110 9.98 1.90 19.06; Ge112 8.38 -0.56 21.38; Ge113 9.71 1.45 21.40; H114 5.53 1.92 19.25; H115 8.98 2.57 22.14; H116 11.05 1.20 22.09; H117 8.08 -1.11 22.77; H118 7.05 -0.26 20.68; H119 9.10 -1.63 20.56"}, "notes_on_the_results": {"doubts": ["Another proposed path, which might be lower, came to nothing in DFT. It reacted in another way first."]}, "run_times": ["relaxations with the learned potential PET-MAD and D3(BJ) (111 atoms): 51 s on 8 vCPUs (AMD EPYC).", "search for the step's paths with the learned potential PET-MAD and D3(BJ) (119 atoms): 1,837 s on 16 vCPUs (Intel Xeon).", "r²SCAN+rVV10 relaxation in VASP, with the learned potential PET-MAD choosing the steps, 7 runs (111 to 119 atoms): 884 to 9,694 s each on 32 vCPUs (AMD EPYC).", "r²SCAN+rVV10 single point in VASP, after a rough start in RPBE, 10 runs (111 to 119 atoms): 622 to 3,758 s each on 32 vCPUs (AMD EPYC, Intel Xeon).", "r²SCAN+rVV10 relaxation of a molecule in VASP, with the learned potential PET-MAD choosing the steps, 3 runs (8 atoms): 113 to 3,144 s each on 8 vCPUs (AMD EPYC).", "r²SCAN+rVV10 single point of a molecule in VASP, after a rough start in RPBE (8 atoms): 143 s on 8 vCPUs (AMD EPYC).", "r²SCAN+rVV10 search for saddles and their ends in VASP, with the learned potential PET-MAD choosing the steps (119 atoms): 75,022 s on 32 vCPUs (Intel Xeon).", "rev-vdW-DF2 single point of a molecule in VASP, after a rough start in RPBE (8 atoms): 99 s on 8 vCPUs (Intel Xeon).", "RPBE single point of a molecule in VASP, after a rough start in RPBE (8 atoms): 39 s on 8 vCPUs (Intel Xeon).", "HSE06-D3(BJ) single point of a molecule in VASP, after a rough start in RPBE (8 atoms): 39 s on 8 vCPUs (Intel Xeon).", "rev-vdW-DF2 single point in VASP, after a rough start in RPBE, 5 runs (111 to 119 atoms): 431 to 2,038 s each on 32 vCPUs (AMD EPYC, Intel Xeon).", "RPBE single point in VASP, after a rough start in RPBE, 5 runs (111 to 119 atoms): 214 to 1,208 s each on 32 vCPUs (AMD EPYC, Intel Xeon).", "HSE06-D3(BJ) single point in VASP, after a rough start in RPBE, 5 runs (111 to 119 atoms): 1,814 to 32,058 s each on 32 vCPUs (AMD EPYC, Intel Xeon).", "r²SCAN+rVV10 force constants by finite differences in VASP, 4 runs (111 to 119 atoms): 15,490 to 36,950 s each on 32 vCPUs (AMD EPYC, Intel Xeon).", "r²SCAN+rVV10 force constants by finite differences in VASP (8 atoms): 2,237 s on 8 vCPUs (Intel Xeon).", "search for the lowest product with the learned potential PET-MAD and D3(BJ) (119 atoms): 313 s on 16 vCPUs (AMD EPYC)."]}